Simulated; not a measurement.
{"formula": "ScTiCu4ZnAl", "space_group": "P4/mmm", "property": "Bader charges", "method": {"name": "r²SCAN, with Bader's analysis of the density", "program": "our DFT code", "known_error": "In our tests on over 100 crystals, our DFT code's and VASP's mean charges of an element differed by 0.01 e in the median, and by about 0.3 e at most, in perchlorates, where our DFT code's match a calculation with all the electrons."}, "notes": ["A Bader charge is not an oxidation state: in a salt it's usually smaller, and in an alloy it also counts how the atoms share the space.", "Our own script averages the atoms' charges, and gives any maximum of the density on a bond between two like atoms of a non-metal or metalloid to those atoms.", "Electrons between the atoms, as in an electride, count as an atom's unless the density has a maximum there."], "values": {"mean_charges_e": {"Sc": 1.52, "Ti": 1.36, "Cu": -1.0, "Zn": -0.19, "Al": 1.32}, "mean_basin_volumes_Å3": {"Sc": 10.4, "Ti": 10.1, "Cu": 16.6, "Zn": 15.0, "Al": 8.7}}, "structure": {"cell": {"a": 4.251, "c": 6.124}, "sites": [["Sc", "1a", 0, 0, 0], ["Ti", "1d", 0.5, 0.5, 0.5], ["Cu", "4i", 0, 0.5, 0.2652], ["Zn", "1c", 0.5, 0.5, 0], ["Al", "1b", 0, 0, 0.5]], "relaxed_in": "r²SCAN", "starting_structure": "a calculated one from the Open Quantum Materials Database"}, "ground_state": {"method": "r²SCAN", "program": "our DFT code", "energy_above_hull_meV_per_atom": 2, "magnetic_order": "none"}, "run_times": {"this_property": ["Our DFT code, r²SCAN single point with Bader charges (8 atoms, 768 k-points): 27 s on 4 vCPUs (AMD EPYC)."]}}